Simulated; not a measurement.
{"formula": "AgRhO3", "space_group": "R-3", "property": "orbital make-up of the electronic states", "method": {"name": "r²SCAN, with Löwdin's projections of the states", "program": "our DFT code", "known_error": "In our tests on 61 crystals, our DFT code and VASP agreed within 0.05 eV on a centre and 1 point on a share nine times in ten, but another choice of orbitals often changes a share by 10 to 60% of itself, and typically moves a centre by 0.1 eV, or by 0.3 for an early metal's d and 0.7 for a metal's p."}, "notes": ["Our DFT code projects the states on free atoms' orbitals, made orthogonal by Löwdin's method, and our own script averages over energy, so counts and shares are approximate.", "A shell's centre is the mean energy of the middle 80% of its filled states, over all its element's atoms, and its marks are the means around their 10% and 90% points. Its count includes its share of the bonds, so a formally empty shell has one too.", "What a shell has below the lowest energy that is counted, as in the 2s bands of N, O and F, is left out, so its count can be short.", "Energies are from the Fermi level, and states are counted down to −12 eV. A shell may have gaps between its marks, so its centre is a mean and needn't be a level. Weight in a distant band can pull a mark far out, and the centre too.", "Densities of states are of both spins, and are converged to about 5%, except beside narrow peaks and in dips. Those at the Fermi level are averaged over about 0.1 eV, so beside a steep edge they take in its tail.", "The rest of the states lies in shells that aren't named, such as most elements' outer s, or in no orbital, as between the atoms. Most metals' empty p shells aren't projected on, so their neighbours' counts and shares take in part of that weight.", "The remaining notes are on the crystal's structure and ground state.", "Without a U, r²SCAN can turn an insulating oxide or halide with moments into a metal.", "r²SCAN can give a metal moments that are too large, or that the real one lacks, and can choose the wrong order."], "caution": "The crystal's structure or ground state is in some doubt; see the notes after the results.", "structure": {"cell": {"a": 5.239, "c": 15.408}, "sites": [["Ag", "6c", 0, 0, 0.134], ["Rh", "6c", 0, 0, 0.337], ["O", "18f", 0.0089, 0.3843, 0.9294]], "relaxed_in": "r²SCAN", "starting_structure": "a calculated one from the Open Quantum Materials Database"}, "values": {"filled_shells": {"Ag 4d": {"electrons_per_atom": 9.6, "centre_eV": -2.79, "lower_mark_eV": -5.0, "upper_mark_eV": -1.2}, "Rh 4d": {"electrons_per_atom": 6.9, "centre_eV": -3.74, "lower_mark_eV": -6.8, "upper_mark_eV": -0.5}, "O 2p": {"electrons_per_atom": 4.8, "centre_eV": -4.06, "lower_mark_eV": -6.7, "upper_mark_eV": -0.9}}, "states_at_the_fermi_level_per_eV_per_atom": 0.57, "mean_states_per_eV_per_atom_in_ranges_from_the_fermi_level": {"−1.5 to 0 eV": 0.76, "−0.3 to 0 eV": 0.6, "0 to 0.3 eV": 0.56, "0 to 1.5 eV": 0.27}, "shares_at_the_fermi_level_percent": {"O 2p": 45, "Rh 4d": 36, "Ag 4d": 14, "the rest": 4}, "states_at_the_fermi_level_per_eV_per_atom_of_its_element": {"Ag 4d": 0.41, "Rh 4d": 1.04, "O 2p": 0.43}}, "ground_state": {"method": "r²SCAN", "program": "our DFT code", "energy_above_hull_meV_per_atom": 79, "magnetic_order": "antiferromagnetic"}, "notes_on_the_results": {"notes": ["Within 1.5 eV of the Fermi level the density of states, per eV and atom and averaged over about 0.1 eV, is highest (0.92) at −0.45 eV. Within 1.5 eV of the Fermi level it is lowest (0.000) at the upper end of that range.", "The remaining notes are on the crystal's structure and ground state.", "In its magnetic order, a distortion strains the crystal by up to 2.2% and shifts atoms by up to 0.05 Å, which is averaged out in the structure that is given.", "The ground state leaves out spin–orbit coupling, which is strong on Rh, and can change or remove the moments, and with them the order and any gap."]}, "run_times": {"this_property": ["Our DFT code, r²SCAN single point with density of states (20 atoms, 224 k-points, 1,456-point k-mesh for the density of states, spin-polarised): 81 s on 16 vCPUs (AMD EPYC)."]}}